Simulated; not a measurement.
{"formula": "AuAl2", "space_group": "Fm-3m", "property": "electron–phonon coupling and superconductivity", "method": {"name": "Harmonic phonons and their coupling to the electrons by linear response in PBEsol, with spin–orbit coupling, and then the isotropic Eliashberg equations, with an assumed μ* of 0.13, the conventional value (arXiv:cond-mat/9604124), which we take at the phonons' root mean square energy", "program": "dft", "known_error": "In our tests on 11 heavy superconductors it gave 0.4 to 3.4 times the measured transition temperatures, and typically 0.8 times."}, "notes": ["The mesh of phonons stands for a supercell 13 Å wide. The electrons' smearing of 0.4 eV, with which the phonons were calculated, can hide a weak charge-density wave.", "A transition temperature of zero means that none was found down to 0.1 K.", "It's in PBEsol since the DFT code's linear response in r²SCAN doesn't take spin–orbit coupling."], "caution": "Some of these results are doubtful; see the notes after them.", "structure": {"cell": {"a": 6.01}, "sites": [["Au", "4a", 0, 0, 0], ["Al", "8c", 0.25, 0.25, 0.25]], "relaxed_in": "r²SCAN", "starting_structure": "a measured one from the Crystallography Open Database"}, "values": {"electron_phonon_coupling_lambda": 0.33, "lambda_by_the_element_that_moves": {"Au": 0.12, "Al": 0.2}, "three_lowest_branches_share_of_lambda_percent": 41, "most_strongly_coupled_share_of_the_zone_that_gives_half_of_lambda_percent": 33, "superconducting_temperature_K": 0.0, "superconducting_temperature_at_other_mu_star_K": {"0.10": 0.17, "0.16": 0}, "superconducting_temperature_anisotropic_K": 0.0, "sommerfeld_coefficient_with_phonon_enhancement_mJ_per_K2_per_mol_of_formula_units": 2.9, "states_of_both_spins_at_fermi_level_per_eV_per_atom": 0.31, "plasma_energy_eV": 7.0, "root_mean_square_fermi_speed_1e6_m_per_s": 1.05, "coupling_weighted_logarithmic_mean_phonon_energy_meV": 19, "coupling_weighted_root_mean_square_phonon_energy_meV": 27, "lambda_times_mean_square_phonon_energy_meV2": 230, "phonon_energy_below_which_half_of_lambda_lies_meV": 29, "highest_phonon_energy_meV": 40}, "measured": ["The measured resistivity is 8 μΩ cm, at 295 K (quoted by Longo, thesis, 1968).", "A measured resistivity includes scattering by defects, and in a magnet by spins.", "Measured: Sommerfeld coefficient 1.01 mJ/(K²·mol of atoms) (CaF2 type, low-temperature calorimetry).", "Measured: superconducting temperature 0.1605 K.", "Measured: superconducting temperature 0.145 K (nominal value, inductive).", "Measured: superconducting temperature 0.15982 K (mean of repeated cooldowns, CMN magnetic thermometry)."], "ground_state": {"method": "r²SCAN", "program": "dft", "energy_above_hull_meV_per_atom": 0, "magnetic_order": "none"}, "notes_on_the_results": {"notes": ["With an eighth of the points on the mesh for the Fermi surface, λ comes out 6% lower. That is usually mostly the coarser mesh's own error, and no error bar. The full mesh's density of states is within 3% of the converged one. The phonons' own mesh wasn't refined. The phonons were calculated directly at none of the wavevectors that would double the primitive cell, so an instability there could be missed."]}, "run_times": {"this_property": ["PBEsol single point (3 atoms, 6×6×6 k-mesh): 1 s on 4 vCPUs (Intel Xeon).", "PBEsol relaxation, 2 runs (3 atoms): 3 s (16×16×16 k-mesh, 3 steps) and 4 s (9×9×9 k-mesh, 4 steps) on 4 vCPUs (AMD EPYC).", "PBEsol+SOC DFPT electron–phonon coupling with its ground state, Boltzmann resistivity and Eliashberg equations (3 atoms, 9×9×9 k-mesh, 3×3×3 q-mesh, 24×24×24 fine k- and q-mesh): 4.1 min on 16 vCPUs (AMD EPYC).", "Together these used 67 vCPU-minutes."]}}